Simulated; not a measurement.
{"step": "CH3CH(CH3)NC(CH3)NC(CH)CH3* → CH3CH(CH3)NC(CH3)N* + CH3CCH*", "face": "CoSi(100)", "about": "Part of a network of reactions for the thermal atomic layer deposition of CoSi on itself. The slab was cut from the crystal at rev-vdW-DF2's lattice (a = 4.419 Å), and is 7.5 Å thick, with its lowest 50% of atoms held and Co and Si outermost. In rev-vdW-DF2 it had the lowest surface energy, by only 1 to 3%, of 29 endings of 6 low-index faces that aren't polar, each in its smallest cell, at chemical potentials midway between those of the film's equilibria with its two neighbouring solids. In rev-vdW-DF2's tests of this slab with Cl, CO and an adatom, a finer k-mesh than the energies' moved an energy of adsorption by up to 0.008 eV (0.5%), a wider cell (where the site was the same) by 0.005 eV (0.3%), and more held layers by 0.01 eV (0.7%), where the percentages are of those energies' mean size. The clean slab has no moment in rev-vdW-DF2, but r²SCAN+rVV10 has a magnetic state that is 20 meV an atom lower, which isn't used.", "method": "Plane-wave PAW DFT in our DFT code. rev-vdW-DF2 made the structures and vibrations, from starts that learned potentials proposed, and r²SCAN+rVV10, optB88-vdW and RPBE are single points on those structures. optB88-vdW is close kin to rev-vdW-DF2, so their agreement shows little, and RPBE has no dispersion, so it binds large fragments too weakly. A star marks what is adsorbed. Each fragment is alone in its cell on a clean face, where a film that grows is crowded and rough. Energies are electronic, with no zero-point energy unless they say so. The slab is Co64Si64, with its lowest 64 atoms held, in a cell of 1.56 nm² by 25 Å, with a dipole correction. Its k-mesh is 2×2 shifted for structures and 2×2 shifted for energies, which are extrapolated from a Gaussian smearing of 0.2 eV. Each energy had a search for lower electronic states. rev-vdW-DF2's also tested for a magnet, and the other methods have spin only where it found one. Wavenumbers are with the slab held still, so by the reduced mass the stretch of a bond to one of its atoms is too low, by up to about half where that atom is much the lighter. Reactants and products are each at their lowest found, and apart, from runs that aren't among those timed here. Atoms count as bonded within 1.22 times the sum of their covalent radii plus 0.1 Å, and hollows of different stacking aren't told apart.", "search": "The learned potential PET-MAD began 18 scans and 40 guesses with the bonds half made, and refined the lowest, which it also tried at 24 other places. Another learned potential climbed from 32 copies of the lowest tops. DFT tried 2 of the lowest paths, and a lower one may exist. Moves between sites and conformers are taken to be faster than the step. One calculator jumped between all these structures, which is the likely cause of any warning on its trajectory's energy.", "known_errors": ["Against 15 barriers of small molecules on Ru, Rh, Ir and NiAl, derived from measurements (three are those of functionals that match molecular beams, one of them RPBE), the mean absolute error was 0.41 eV (46% of the mean size) in rev-vdW-DF2, 0.50 (55%) in r²SCAN+rVV10, 0.35 (39%) in optB88-vdW and 0.16 (18%) in RPBE. On average rev-vdW-DF2 put the 7 from the gas 0.56 eV (77%) too low, the 5 splittings on the surface 0.29 eV (31%) too low and the 3 recombinations 0.28 eV (22%) too high. In rev-vdW-DF2, 29 differences between them of over 0.2 eV (0.87 on average) were 58% off, and 86% had the right sign. So rev-vdW-DF2 missed our pass mark (0.2 eV and 25%, with differences under 50% off and 85% right in sign). RPBE met it. Trends between faces are barely tested. No measured case had a halogen, a precursor or a large ligand, or was on Mo or a silicide.", "A random 162 steps were searched again on PET-MAD alone, about three times as hard and from another seed. In rev-vdW-DF2 its top was over 0.1 eV lower (about 14% of a typical barrier) in 24, and that much higher in 11. Only 10 of the lower ones were converged saddles that lead to the products, and those were at most 0.5 eV lower.", "As a test of the program alone, VASP made r²SCAN+rVV10 single points on the same structures for 1099 steps of smaller fragments without spin. Its barriers differed from our DFT code's by a mean 0.004 eV (0.6% of their mean size), and by at most 0.03."], "outcome": "The top is a saddle that was converged on DFT's forces, with a negative curvature along its mode. DFT relaxations from its two sides gave the structures before and after it. Those could stop at 0.05 eV/Å, so either may be a shelf and no true minimum.", "top_above_the_reactants_eV": {"rev-vdW-DF2": 0.52, "r²SCAN+rVV10": 0.54, "optB88-vdW": 0.47, "RPBE": 0.45, "range": "0.09 eV, 18% of their mean size (0.07 eV without RPBE)"}, "reaction_energy_eV": {"rev-vdW-DF2": 0.01, "r²SCAN+rVV10": -0.04, "optB88-vdW": -0.07, "RPBE": -0.37, "range": "0.38 eV, 310% of their mean size (0.08 eV without RPBE)", "signs": "too near zero to tell"}, "rates": {"about": "By transition-state theory, at kT/h over the highest in free energy of the top and the two sides, with no tunnelling, diffusion or count of equivalent paths. Where two fragments meet, a constant is per site, and is to be multiplied by both coverages. The adsorbate's atoms vibrate harmonically on a rigid slab, with imaginary modes and those under 50 cm⁻¹ raised to that, which understates the entropy of what is loosely bound.", "°C": [200, 300, 400], "forward": {"rev-vdW-DF2_zero_point_change_to_the_top_eV": -0.08, "rev-vdW-DF2_prefactor_over_the_top_at_300_°C_per_s": "2.4e+13", "log10_rate_constant_per_s": {"rev-vdW-DF2": [8.5, 9.4, 10.1], "r²SCAN+rVV10": [8.4, 9.3, 10.0], "optB88-vdW": [9.1, 9.9, 10.5], "RPBE": [9.3, 10.1, 10.6], "range": [0.9, 0.8, 0.6], "range_without_RPBE": [0.7, 0.6, 0.5]}}, "backward": {"rev-vdW-DF2_zero_point_change_to_the_top_eV": -0.02, "rev-vdW-DF2_prefactor_over_the_top_at_300_°C_per_s": "1.1e+12", "log10_rate_constant_per_s": {"rev-vdW-DF2": [6.7, 7.6, 8.3], "r²SCAN+rVV10": [6.1, 7.1, 7.8], "optB88-vdW": [6.4, 7.4, 8.1], "RPBE": [3.4, 4.9, 6.0], "range": [3.3, 2.7, 2.3], "range_without_RPBE": [0.6, 0.5, 0.5]}}}, "in_rev-vdW-DF2": {"apart": {"CH3CH(CH3)NC(CH3)NC(CH)CH3*": "C to 1 Co and 1 Si; C to 1 Co; N to 1 Co and 1 Si; N to 1 Co", "CH3CH(CH3)NC(CH3)N*": "N to 2 Co and 1 Si; N to 1 Co", "CH3CCH*": "C to 1 Co and 1 Si (×2)"}, "along_the_path": {"before": {"eV_against_the_top_on_the_structures_mesh": -0.53, "parting_C3–N8_Å": 1.52, "bonded": "C to 1 Co and 1 Si; C to 1 Co; N to 1 Co and 1 Si; N to 1 Co"}, "top": {"eV_against_the_top_on_the_structures_mesh": 0.0, "parting_C3–N8_Å": 2.15, "bonded": "C to 1 Co and 1 Si; C to 1 Co; N to 1 Co and 1 Si; N to 1 Co"}, "after": {"eV_against_the_top_on_the_structures_mesh": -0.22, "parting_C3–N8_Å": 2.96, "bonded": "C to 1 Co and 1 Si; C to 1 Co; N to 1 Co and 1 Si; N to 1 Co"}}, "at_the_top": {"bonds_to_the_slab_Å": {"C1–Si(s)": [1.89], "C1–Co(s)": [2.06], "C3–Co(s)": [1.89], "N8–Si(s)": [1.84], "N8–Co(s)": [1.98], "N14–Co(s)": [1.97]}, "own_bonds_Å": {"C1–C3": 1.39, "C3–C4": 1.48, "N8–C9": 1.38, "C9–C10": 1.51, "C9–N14": 1.32, "N14–C15": 1.49, "C15–C17": 1.53, "C15–C21": 1.53}, "bader_charge_e": -1.74, "bader_charges_e": {"C1": -0.76, "C3": -0.14, "C4": 0.04, "N8": -1.35, "C9": 0.98, "C10": 0.02, "N14": -1.08, "C15": 0.33, "C17": 0.02, "C21": 0.02}, "work_function_eV": {"clean": 4.79, "with_it": 3.92}, "d_band_centre_of_the_bonded_atoms_when_clean_eV": -1.15, "largest_move_of_a_slab_atom_Å": 0.15, "wavenumbers_cm-1": "295i 51 91 114 123 143 172 178 185 203 215 237 244 280 304 309 314 377 394 436 462 520 568 610 622 631 758 812 881 893 896 927 942 973 995 1003 1011 1083 1106 1111 1153 1255 1297 1331 1339 1344 1352 1362 1378 1406 1416 1419 1424 1427 1432 1436 1447 1466 2914 2932 2935 2943 2951 2968 2976 2996 3002 3005 3006 3009 3012 3043", "structure_Å": "C1 0.00 0.00 1.57; H2 -0.74 -0.35 2.30; C3 0.52 1.29 1.65; C4 0.58 2.30 2.73; H5 -0.45 2.66 2.91; H6 1.17 3.18 2.42; H7 0.98 1.91 3.68; N8 2.56 1.01 1.01; C9 3.00 0.15 2.00; C10 3.50 0.82 3.26; H11 3.62 1.89 3.08; H12 2.80 0.69 4.10; H13 4.47 0.40 3.57; N14 2.96 -1.16 1.85; C15 3.20 -1.99 3.07; H16 3.02 -1.35 3.94; C17 2.20 -3.14 3.16; H18 2.37 -3.89 2.37; H19 1.17 -2.77 3.05; H20 2.30 -3.63 4.14; C21 4.65 -2.48 3.14; H22 5.37 -1.64 3.08; H23 4.82 -3.01 4.09; H24 4.88 -3.17 2.32; Si(s) 0.55 -1.03 0.09; Co(s) -0.40 1.26 0.00; Co(s) 2.08 0.47 -0.83; Si(s) 3.65 2.20 0.14; Co(s) 2.75 -1.96 0.06"}}, "notes": ["Whatever has over nine atoms other than H is in a wider cell than the rest. Each energy is taken against its own cell's clean slab."], "run_times": ["a search for a fragment's poses with the learned potential PET-MAD (152 atoms): 1,527 s on 16 vCPUs (Intel Xeon).", "a search for a step's saddles with the learned potential PET-MAD (152 atoms): 2,161 s on 16 vCPUs (Intel Xeon).", "rev-vdW-DF2 search for a saddle and its ends in our DFT code, with the learned potential PET-MAD choosing the steps (152 atoms): 1,005 s on 16 vCPUs (AMD EPYC).", "rev-vdW-DF2 relaxation of a slab in our DFT code (128 atoms): 64 s on 16 vCPUs (AMD EPYC).", "rev-vdW-DF2 single point on a slab in our DFT code, with a search for lower electronic states, 3 runs (128 to 152 atoms): 55 to 2,340 s each on 16 vCPUs (AMD EPYC).", "r²SCAN+rVV10 single point on a slab in our DFT code, with a search for lower electronic states, 2 runs (128 to 152 atoms): 196 to 731 s each on 16 vCPUs (AMD EPYC, Intel Xeon).", "optB88-vdW single point on a slab in our DFT code, with a search for lower electronic states, 2 runs (128 to 152 atoms): 63 to 80 s each on 16 vCPUs (AMD EPYC, Intel Xeon).", "RPBE single point on a slab in our DFT code, with a search for lower electronic states, 2 runs (128 to 152 atoms): 44 to 66 s each on 16 vCPUs (AMD EPYC, Intel Xeon).", "searches for saddles and their ends with a learned potential, and not DFT (152 atoms): 36 s on one shared H100.", "rev-vdW-DF2 force constants of an adsorbate by finite differences in our DFT code, 4 runs (152 atoms): 1,152 to 3,708 s each on 16 vCPUs (AMD EPYC)."]}